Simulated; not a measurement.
{"formula": "ErAl3", "space_group": "R-3m", "property": "orbital make-up of the electronic states", "method": {"name": "r²SCAN, with Löwdin's projections of the states", "program": "our DFT code", "known_error": "In our tests on 61 crystals, our DFT code and VASP agreed within 0.05 eV on a centre and 1 point on a share nine times in ten, but another choice of orbitals often changes a share by 10 to 60% of itself, and typically moves a centre by 0.1 eV, or by 0.3 for an early metal's d and 0.7 for a metal's p."}, "notes": ["Our DFT code projects the states on free atoms' orbitals, made orthogonal by Löwdin's method, and our own script averages over energy, so counts and shares are approximate.", "A shell's centre is the mean energy of the middle 80% of its filled states, over all its element's atoms, and its marks are the means around their 10% and 90% points. Its count includes its share of the bonds, so a formally empty shell has one too.", "Energies are from the Fermi level, and states are counted down to −17 eV. A shell may have gaps between its marks, so its centre is a mean and needn't be a level. Weight in a distant band can pull a mark far out, and the centre too.", "Densities of states are of both spins, and are converged to about 5%, except beside narrow peaks and in dips. Those at the Fermi level are averaged over about 0.1 eV, so beside a steep edge they take in its tail.", "The rest of the states lies in shells that aren't named, such as most elements' outer s, or in no orbital, as between the atoms. Most metals' empty p shells aren't projected on, so their neighbours' counts and shares take in part of that weight.", "The d shell of Er is wide enough to take in part of the neighbours' states, so its weight in the filled states and at the Fermi level can be too high.", "The remaining notes are on the crystal's structure and ground state.", "Er is calculated as trivalent, with its 4f electrons held in the core, so their moment and levels are left out. Its PAW file is pslibrary's, regenerated with an added f projector that was set by agreement with VASP."], "values": {"filled_shells": {"Er 5d": {"electrons_per_atom": 2.7, "centre_eV": -2.49, "lower_mark_eV": -5.7, "upper_mark_eV": -0.6}, "Al 3p": {"electrons_per_atom": 2.0, "centre_eV": -3.36, "lower_mark_eV": -7.4, "upper_mark_eV": -0.9}}, "states_at_the_fermi_level_per_eV_per_atom": 0.28, "mean_states_per_eV_per_atom_in_ranges_from_the_fermi_level": {"−1.5 to 0 eV": 0.36, "−0.3 to 0 eV": 0.29, "0 to 0.3 eV": 0.26, "0 to 1.5 eV": 0.37}, "shares_at_the_fermi_level_percent": {"Al 3p": 48, "Er 5d": 36, "the rest": 15}, "states_at_the_fermi_level_per_eV_per_atom_of_its_element": {"Er 5d": 0.4, "Al 3p": 0.18}}, "structure": {"cell": {"a": 6.031, "c": 35.619}, "sites": [["Er", "3a", 0, 0, 0], ["Er", "6c", 0, 0, 0.1312], ["Er", "6c", 0, 0, 0.4], ["Al", "9e", 0.5, 0, 0], ["Al", "18h", 0.1501, 0.8499, 0.7329], ["Al", "18h", 0.1641, 0.8359, 0.1998]], "relaxed_in": "r²SCAN", "starting_structure": "a calculated one from the Materials Project"}, "ground_state": {"method": "r²SCAN", "program": "our DFT code", "energy_above_hull_meV_per_atom": 0, "magnetic_order_without_4f_moments": "none"}, "notes_on_the_results": {"notes": ["Within 1.5 eV of the Fermi level the density of states, per eV and atom and averaged over about 0.1 eV, is highest (0.55) at +1.45 eV. Within 1.5 eV of the Fermi level it is lowest (0.25) at +0.35 eV."]}, "run_times": {"this_property": ["Our DFT code, r²SCAN single point with density of states (20 atoms, 7×7×7 k-mesh, 13×13×13 k-mesh for the density of states): 55 s on 16 vCPUs (AMD EPYC)."]}}